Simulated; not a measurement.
{"formula": "FeSn2", "space_group": "I4/mcm", "property": "surface energy and work function", "of": {"face": "(1 0 1)", "termination": "Sn, with Fe at 0.37 Å beneath it as cut"}, "method": {"name": "r²SCAN on a slab", "program": "dft", "known_error": "In our r²SCAN tests on four faces of Fe and Ni, work functions were 0.25 to 1.0 eV too low, and Fe's mean surface energy matched measurement; other magnets' are untested."}, "notes": ["The slab was started in the crystal's magnetic order, and no other was tried at the face.", "The surface stress is rough: in our test on one face of a metal, it went from 0.8 to 1.9 N/m with the mesh and the thickness.", "The moments are sizes, for each element's outermost atoms, however deep those lie. Each is within a sphere whose radius is about 0.4 of its atom's shortest bond, so a change in that bond at the face changes the value by that alone.", "The cut breaks 32.3 Sn–Sn (3.00 to 3.50 Å), 14.3 Fe–Sn (2.81 Å) and 3.6 Fe–Fe (2.66 Å) bonds per nm², for the two new faces together.", "The slab is bare and stoichiometric. A learned potential (PET-OMat) chose its cut and starting positions, from which r²SCAN relaxed it. A reconstruction may have been missed, and no other thickness was tried.", "The values leave out spin–orbit coupling.", "The remaining notes are on the crystal's structure and ground state.", "r²SCAN puts the magnetic metals Cr, Fe and Co too low in energy beside many of their compounds, so one that has been made can seem unstable, most of all where that element is among its competing phases. r²SCAN puts grey tin, the reference for Sn, about 0.1 eV per atom too far below white tin, the metal (against the real difference in Mehl et al., arXiv:2010.07168). So a metal's formation energy can be about 0.1 eV too high for each Sn atom, as our fit to measured intermetallics also finds, with a wide scatter. That changes its energy above the hull only where elemental Sn is a competing phase.", "r²SCAN can give a metal moments that are too large, or that the real one lacks, and can choose the wrong order."], "structure": {"cell": {"a": 6.589, "c": 5.311}, "sites": [["Fe", "4a", 0, 0, 0.25], ["Sn", "8h", 0.1611, 0.6611, 0]], "relaxed_in": "r²SCAN", "starting_structure": "a measured one from the Crystallography Open Database", "slab": {"atoms": 36, "thickness_A": 12.4, "surface_cell": {"a": 6.59, "b": 8.46, "gamma": 90.0}}}, "values": {"surface_energy_J_per_m2": 0.75, "work_function_eV": 4.29, "tensile_surface_stress_averaged_over_directions_N_per_m": 1.4, "outer_atoms_move_out_from_slab_middle_A": {"Sn": -0.03}, "moment_within_spheres_of_topmost_atoms_μB": {"Fe": 2.64}, "their_moment_within_spheres_in_the_crystal_μB": {"Fe": 2.5}}, "ground_state": {"method": "r²SCAN", "program": "dft", "energy_above_hull_meV_per_atom": 124, "magnetic_order": "antiferromagnetic"}, "run_times": {"this_property": ["The learned potential PET-OMat, first guess at the structure, which DFT may not use (12 atoms): 8 s on 4 vCPUs (Intel Xeon).", "The learned potential PET-OMat, screening and relaxations of candidate slabs, 3 runs (at most 96 atoms): from 31 s (1 face) to 1.9 min (13 faces) on 16 vCPUs, summing to 3.0 min.", "r²SCAN relaxation in a fixed cell, 4 runs (spin-polarised, cell with vacuum): from 4.8 min (24 atoms, 42 k-points, 5 steps) to 26 min (36 atoms, 28 k-points, 7 steps) on 16 vCPUs, summing to 57 min.", "r²SCAN single point, 7 runs (spin-polarised): from 44 s (12 atoms, 990 k-points) to 9.5 min (36 atoms, 66 k-points, cell with vacuum) on 16 vCPUs (AMD EPYC), summing to 34 min.", "Together these used 25 vCPU-hours.", "These runs were for 4 cuts of its faces together."]}}